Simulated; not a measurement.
{"material": "AlN/In₀.₀₆₂₅Al₀.₆₂₅Ga₀.₃₁₂₅N on AlN(10−10)", "family": "junctions of wurtzite nitrides and oxides", "design": {"substrate": "AlN", "face": "10-10", "first": "AlN", "second": "In0.0625Al0.625Ga0.3125N"}, "junction": "AlN/In₀.₀₆₂₅Al₀.₆₂₅Ga₀.₃₁₂₅N on AlN(10−10)", "substrate": "AlN", "face": "10-10", "method": "VASP. Each layer is strained to the substrate's lattice and relaxed in r²SCAN+rVV10. Its band edges are HSE06's, plus the shift that spin–orbit coupling gives the valence edge in r²SCAN. A superlattice of the two, relaxed in r²SCAN, lines them up. An alloy's conduction edge is the centre of its lowest unfolded valley.", "check_against_measurements": {"summary": "Against ten measured wurtzite junctions, all with GaN or ZnO as one side, changes in the barrier for holes were worse than predicting none. That comes from ScAlN on GaN, which missed a second-hand value (Jin et al., 2020, as quoted by Lonergan et al., 2026) by 0.79 eV. Our DFT code gives the same barrier within 0.01, and the cause is unchecked. Scandium was left out of these rules after that was seen. The other nine missed by 0.07 on average, where their measured barriers average only 0.11 and none is over 0.25, so they miss the bar too. Of four barriers for electrons, two came out at about half the measured value, and one at over twice it. Larger barriers are unchecked, and the gaps weren't scored.", "properties": {"barrier for electrons": {"bar": "missed, with only four measured junctions against the six needed, which were 0.18 eV off on barriers that average 0.33", "least_change_taken_as_resolved": "0.35 eV"}, "barrier for holes": {"bar": "missed, with an error in a change of 0.25 eV, or 0.09 without one junction with scandium, where predicting no change has 0.17 and the bar is half of that", "least_change_taken_as_resolved": "0.35 eV"}}, "failed": {"barrier for holes, counting one junction with scandium, which was then left out of the family": "an error in a change of 0.25 eV, against a bar of 0.09 and 0.17 for predicting no change"}}, "limits": "The atoms are at rest and the interfaces abrupt. Each layer is taken as coherent and uniform, whether or not it could be grown so. This method's gaps are mostly too small, by up to about 0.3 eV in cubic III–V compounds, 0.5 in cubic II–VI ones and 0.9 in ZnO, so it can close a narrow gap that is really open. An alloy's small cell can split its top valence bands without any strain, which lifts its valence edge. The small cell also mixes the valleys, so the conduction edge can lie 0.3 eV above the cell's lowest level, and is then uncertain by about 0.1.", "definition": "A barrier is the step in energy that a carrier meets in passing from the first layer into the second, as the mean of the superlattice's two interfaces. For electrons it is the second layer's conduction edge less the first's, and for holes the first layer's valence edge less the second's.", "barriers_eV": {"HSE06": {"electrons": -0.815, "holes": -0.366}, "HSE06 with spin–orbit coupling": {"electrons": -0.815, "holes": -0.368}}, "alignment_as_calculated": "of type I, with both carriers in the second layer", "first_layer": {"material": "AlN", "cell": "four atoms", "unstrained_a_by_Vegards_law_A": 3.102, "mean_strain_in_plane_percent": 0.0, "strain_along_growth_axis_percent": 0.01, "mean_tensile_stress_in_plane_GPa": 0.0, "mean_bond_lengths_A": {"Al–N": 1.888}, "band_gap_eV": {"HSE06": 5.636, "HSE06 with spin–orbit coupling": 5.635}, "HSE06_valleys_above_conduction_edge_eV": {"Γ": [0.0], "U": [0.67, 0.67, 0.67], "K": [0.71], "M": [1.55, 1.55, 1.55]}, "r2SCAN_splitting_of_top_two_valence_bands_eV": 0.223, "structure_before_relaxing": {"cell_A": [[4.97, 0.0, 0.0], [0.0, 3.102, 0.0], [0.0, -1.551, 2.686]], "symbols": ["Al", "N", "Al", "N"], "positions_A": [[1.242, -0.0, 1.791], [3.106, -0.0, 1.791], [3.728, 1.551, 0.895], [0.621, 1.551, 0.895]]}, "structure_after_relaxing": {"cell_A": [[4.97, 0.0, 0.0], [0.0, 3.102, 0.0], [0.0, -1.551, 2.687]], "symbols": ["Al", "N", "Al", "N"], "positions_A": [[1.226, 0.0, 1.791], [3.123, -0.0, 1.791], [3.711, 1.551, 0.895], [0.638, 1.551, 0.896]]}}, "second_layer": {"material": "In0.0625Al0.625Ga0.3125N", "cell": "one special quasirandom structure of 32 atoms", "unstrained_a_by_Vegards_law_A": 3.154, "mean_strain_in_plane_percent": -1.94, "strain_along_growth_axis_percent": 1.27, "mean_tensile_stress_in_plane_GPa": -8.5, "mean_bond_lengths_A": {"Al–N": 1.879, "Ga–N": 1.936, "In–N": 2.075}, "band_gap_eV": {"HSE06": 4.455, "HSE06 with spin–orbit coupling": 4.453}, "HSE06_valleys_above_conduction_edge_eV": {"Γ": [0.0], "U": [1.41, 1.55, 1.41], "K": [1.89], "M": [1.94, 2.35, 1.99]}, "r2SCAN_splitting_of_top_two_valence_bands_by_strain_and_the_cells_low_symmetry_eV": 0.052, "structure_before_relaxing": {"cell_A": [[9.94, 0.0, 0.0], [0.0, 6.204, 0.0], [0.0, -3.102, 5.527]], "symbols": ["Al", "N", "Al", "N", "Al", "N", "Al", "N", "Ga", "N", "Al", "N", "Al", "N", "Ga", "N", "Ga", "N", "Al", "N", "Ga", "N", "Al", "N", "Ga", "N", "Al", "N", "Al", "N", "In", "N"], "positions_A": [[1.242, -0.0, 1.842], [3.106, -0.0, 1.842], [3.728, 1.551, 0.921], [0.621, 1.551, 0.921], [1.242, -1.551, 4.606], [3.106, -1.551, 4.606], [3.728, -0.0, 3.685], [0.621, -0.0, 3.685], [1.242, 3.102, 1.842], [3.106, 3.102, 1.842], [3.728, 4.653, 0.921], [0.621, 4.653, 0.921], [1.242, 1.551, 4.606], [3.106, 1.551, 4.606], [3.728, 3.102, 3.685], [0.621, 3.102, 3.685], [6.212, -0.0, 1.842], [8.076, -0.0, 1.842], [8.698, 1.551, 0.921], [5.591, 1.551, 0.921], [6.212, -1.551, 4.606], [8.076, -1.551, 4.606], [8.698, -0.0, 3.685], [5.591, -0.0, 3.685], [6.212, 3.102, 1.842], [8.076, 3.102, 1.842], [8.698, 4.653, 0.921], [5.591, 4.653, 0.921], [6.212, 1.551, 4.606], [8.076, 1.551, 4.606], [8.698, 3.102, 3.685], [5.591, 3.102, 3.685]]}, "structure_after_relaxing": {"cell_A": [[9.94, 0.0, 0.0], [0.0, 6.204, 0.0], [0.0, -3.102, 5.532]], "symbols": ["Al", "N", "Al", "N", "Al", "N", "Al", "N", "Ga", "N", "Al", "N", "Al", "N", "Ga", "N", "Ga", "N", "Al", "N", "Ga", "N", "Al", "N", "Ga", "N", "Al", "N", "Al", "N", "In", "N"], "positions_A": [[1.206, -0.001, 1.852], [3.094, -0.003, 1.866], [3.681, 1.535, 0.924], [0.638, 1.517, 0.884], [1.258, -1.53, 4.623], [3.128, -1.506, 4.654], [3.681, 0.002, 3.68], [0.645, 0.005, 3.68], [1.261, 3.107, 1.822], [3.185, 3.106, 1.814], [3.695, 4.67, 0.921], [0.626, 4.69, 0.879], [1.262, 1.534, 4.625], [3.126, 1.506, 4.657], [3.695, 3.1, 3.695], [0.844, 3.102, 3.711], [6.201, -0.002, 1.858], [8.158, -0.001, 1.869], [8.694, 1.549, 0.909], [5.54, 1.531, 0.915], [6.166, -1.526, 4.63], [8.085, -1.427, 4.701], [8.688, 0.005, 3.704], [5.549, 0.034, 3.679], [6.159, 3.104, 1.816], [8.083, 3.1, 1.694], [8.679, 4.652, 0.9], [5.56, 4.674, 0.871], [6.16, 1.526, 4.627], [8.021, 1.421, 4.7], [8.681, 3.091, 3.669], [5.65, 3.07, 3.691]]}}, "superlattice_before_relaxing": {"cell_A": [[9.94, 0.0, 0.0], [0.0, 6.204, 0.0], [0.0, 0.0, 21.812]], "symbols": ["Al", "N", "Al", "N", "Al", "N", "Al", "N", "Al", "N", "Al", "N", "Al", "N", "Al", "N", "Al", "N", "Al", "N", "Al", "N", "Al", "N", "Al", "N", "Al", "N", "Al", "N", "Al", "N", "Al", "N", "Al", "N", "Al", "N", "Al", "N", "Al", "N", "Al", "N", "Al", "N", "Al", "N", "Al", "N", "Al", "N", "Al", "N", "Al", "N", "Al", "N", "Al", "N", "Al", "N", "Al", "N", "Al", "N", "Al", "N", "Al", "N", "Al", "N", "Ga", "N", "Al", "N", "Al", "N", "Ga", "N", "Ga", "N", "Al", "N", "Ga", "N", "Al", "N", "Ga", "N", "Al", "N", "Al", "N", "In", "N", "Al", "N", "Al", "N", "Al", "N", "Al", "N", "Ga", "N", "Al", "N", "Al", "N", "Ga", "N", "Ga", "N", "Al", "N", "Ga", "N", "Al", "N", "Ga", "N", "Al", "N", "Al", "N", "In", "N"], "positions_A": [[1.226, -0.0, 1.791], [3.123, -0.0, 1.791], [3.711, 1.551, 0.895], [0.638, 1.551, 0.896], [1.226, 4.653, 4.478], [3.123, 4.653, 4.478], [3.711, 0.0, 3.582], [0.638, -0.0, 3.582], [1.226, 3.102, 7.165], [3.123, 3.102, 7.164], [3.711, 4.653, 6.269], [0.638, 4.653, 6.269], [1.226, 1.551, 9.851], [3.123, 1.551, 9.851], [3.711, 3.102, 8.955], [0.638, 3.102, 8.956], [1.226, 3.102, 1.791], [3.123, 3.102, 1.791], [3.711, 4.653, 0.895], [0.638, 4.653, 0.896], [1.226, 1.551, 4.478], [3.123, 1.551, 4.478], [3.711, 3.102, 3.582], [0.638, 3.102, 3.582], [1.226, 0.0, 7.165], [3.123, -0.0, 7.164], [3.711, 1.551, 6.269], [0.638, 1.551, 6.269], [1.226, 4.653, 9.851], [3.123, 4.653, 9.851], [3.711, -0.0, 8.955], [0.638, -0.0, 8.956], [6.196, -0.0, 1.791], [8.093, -0.0, 1.791], [8.681, 1.551, 0.895], [5.608, 1.551, 0.896], [6.196, 4.653, 4.478], [8.093, 4.653, 4.478], [8.681, 0.0, 3.582], [5.608, -0.0, 3.582], [6.196, 3.102, 7.165], [8.093, 3.102, 7.164], [8.681, 4.653, 6.269], [5.608, 4.653, 6.269], [6.196, 1.551, 9.851], [8.093, 1.551, 9.851], [8.681, 3.102, 8.955], [5.608, 3.102, 8.956], [6.196, 3.102, 1.791], [8.093, 3.102, 1.791], [8.681, 4.653, 0.895], [5.608, 4.653, 0.896], [6.196, 1.551, 4.478], [8.093, 1.551, 4.478], [8.681, 3.102, 3.582], [5.608, 3.102, 3.582], [6.196, 0.0, 7.165], [8.093, -0.0, 7.164], [8.681, 1.551, 6.269], [5.608, 1.551, 6.269], [6.196, 4.653, 9.851], [8.093, 4.653, 9.851], [8.681, -0.0, 8.955], [5.608, -0.0, 8.956], [1.206, 6.203, 12.598], [3.094, 6.201, 12.612], [3.681, 1.535, 11.671], [0.638, 1.517, 11.631], [1.258, 4.674, 15.37], [3.128, 4.698, 15.4], [3.681, 0.002, 14.427], [0.645, 0.005, 14.427], [1.261, 3.107, 12.569], [3.185, 3.106, 12.561], [3.695, 4.67, 11.668], [0.626, 4.69, 11.625], [1.262, 1.534, 15.371], [3.126, 1.506, 15.404], [3.695, 3.1, 14.442], [0.844, 3.102, 14.457], [6.201, 6.202, 12.605], [8.158, 6.203, 12.616], [8.694, 1.549, 11.656], [5.54, 1.531, 11.661], [6.166, 4.678, 15.377], [8.085, 4.777, 15.448], [8.688, 0.005, 14.451], [5.549, 0.034, 14.426], [6.159, 3.104, 12.563], [8.083, 3.1, 12.44], [8.679, 4.652, 11.646], [5.56, 4.674, 11.618], [6.16, 1.526, 15.374], [8.021, 1.421, 15.446], [8.681, 3.091, 14.416], [5.65, 3.07, 14.438], [1.206, 3.101, 18.131], [3.094, 3.099, 18.145], [3.681, 4.637, 17.203], [0.638, 4.619, 17.164], [1.258, 1.572, 20.903], [3.128, 1.596, 20.933], [3.681, 3.104, 19.959], [0.645, 3.107, 19.959], [1.261, 0.005, 18.101], [3.185, 0.004, 18.093], [3.695, 1.568, 17.2], [0.626, 1.588, 17.158], [1.262, 4.636, 20.904], [3.126, 4.608, 20.937], [3.695, 6.202, 19.974], [0.844, 0.0, 19.99], [6.201, 3.1, 18.137], [8.158, 3.101, 18.148], [8.694, 4.651, 17.189], [5.54, 4.633, 17.194], [6.166, 1.576, 20.91], [8.085, 1.675, 20.98], [8.688, 3.107, 19.983], [5.549, 3.136, 19.958], [6.159, 0.002, 18.096], [8.083, 6.202, 17.973], [8.679, 1.55, 17.179], [5.56, 1.572, 17.151], [6.16, 4.628, 20.907], [8.021, 4.523, 20.979], [8.681, 6.193, 19.948], [5.65, 6.172, 19.971]]}, "superlattice_after_relaxing": {"cell_A": [[9.94, 0.0, 0.0], [0.0, 6.204, 0.0], [0.0, 0.0, 21.812]], "symbols": ["Al", "N", "Al", "N", "Al", "N", "Al", "N", "Al", "N", "Al", "N", "Al", "N", "Al", "N", "Al", "N", "Al", "N", "Al", "N", "Al", "N", "Al", "N", "Al", "N", "Al", "N", "Al", "N", "Al", "N", "Al", "N", "Al", "N", "Al", "N", "Al", "N", "Al", "N", "Al", "N", "Al", "N", "Al", "N", "Al", "N", "Al", "N", "Al", "N", "Al", "N", "Al", "N", "Al", "N", "Al", "N", "Al", "N", "Al", "N", "Al", "N", "Al", "N", "Ga", "N", "Al", "N", "Al", "N", "Ga", "N", "Ga", "N", "Al", "N", "Ga", "N", "Al", "N", "Ga", "N", "Al", "N", "Al", "N", "In", "N", "Al", "N", "Al", "N", "Al", "N", "Al", "N", "Ga", "N", "Al", "N", "Al", "N", "Ga", "N", "Ga", "N", "Al", "N", "Ga", "N", "Al", "N", "Ga", "N", "Al", "N", "Al", "N", "In", "N"], "positions_A": [[1.218, -0.003, 1.774], [3.112, -0.004, 1.782], [3.697, 1.558, 0.899], [0.644, 1.556, 0.874], [1.221, 4.654, 4.48], [3.116, 4.655, 4.484], [3.703, -0.001, 3.579], [0.633, -0.001, 3.574], [1.219, 3.102, 7.178], [3.116, 3.102, 7.181], [3.703, 4.653, 6.278], [0.634, 4.652, 6.274], [1.22, 1.545, 9.864], [3.109, 1.547, 9.872], [3.702, 3.103, 8.979], [0.63, 3.103, 8.976], [1.22, 3.105, 1.789], [3.11, 3.105, 1.8], [3.707, 4.645, 0.893], [0.632, 4.647, 0.867], [1.221, 1.55, 4.478], [3.117, 1.549, 4.482], [3.702, 3.103, 3.589], [0.634, 3.103, 3.584], [1.222, 0.0, 7.168], [3.116, 0.0, 7.173], [3.703, 1.552, 6.277], [0.633, 1.552, 6.273], [1.22, 4.661, 9.865], [3.11, 4.659, 9.873], [3.701, 0.001, 8.966], [0.631, 0.001, 8.957], [6.192, -0.006, 1.796], [8.093, -0.002, 1.787], [8.686, 1.574, 0.929], [5.579, 1.553, 0.95], [6.189, 4.653, 4.488], [8.087, 4.656, 4.49], [8.674, -0.002, 3.586], [5.602, -0.003, 3.587], [6.188, 3.102, 7.17], [8.088, 3.102, 7.173], [8.676, 4.653, 6.276], [5.599, 4.652, 6.275], [6.19, 1.544, 9.842], [8.085, 1.534, 9.841], [8.671, 3.103, 8.967], [5.602, 3.103, 8.963], [6.191, 3.107, 1.812], [8.086, 3.101, 1.841], [8.672, 4.625, 0.916], [5.596, 4.649, 0.898], [6.188, 1.55, 4.483], [8.087, 1.547, 4.488], [8.678, 3.102, 3.61], [5.597, 3.105, 3.597], [6.188, 0.0, 7.163], [8.085, 0.0, 7.159], [8.676, 1.551, 6.275], [5.6, 1.552, 6.273], [6.189, 4.662, 9.846], [8.085, 4.672, 9.843], [8.677, 0.0, 8.939], [5.595, 0.0, 8.948], [1.215, 6.206, 12.617], [3.105, 6.205, 12.621], [3.696, 1.527, 11.667], [0.631, 1.511, 11.656], [1.262, 4.672, 15.369], [3.134, 4.696, 15.393], [3.689, 0.004, 14.43], [0.651, 0.005, 14.436], [1.267, 3.103, 12.572], [3.197, 3.102, 12.55], [3.697, 4.678, 11.67], [0.632, 4.695, 11.657], [1.265, 1.536, 15.372], [3.131, 1.509, 15.399], [3.704, 3.1, 14.433], [0.842, 3.102, 14.458], [6.202, 6.209, 12.599], [8.157, 6.206, 12.619], [8.688, 1.524, 11.621], [5.566, 1.527, 11.607], [6.175, 4.678, 15.368], [8.095, 4.769, 15.436], [8.696, 0.006, 14.449], [5.556, 0.038, 14.423], [6.16, 3.099, 12.537], [8.086, 3.102, 12.373], [8.687, 4.681, 11.623], [5.568, 4.679, 11.616], [6.171, 1.528, 15.369], [8.033, 1.429, 15.437], [8.677, 3.091, 14.371], [5.662, 3.067, 14.422], [1.216, 3.1, 18.12], [3.103, 3.099, 18.129], [3.689, 4.638, 17.195], [0.646, 4.619, 17.16], [1.264, 1.578, 20.892], [3.14, 1.6, 20.912], [3.691, 3.103, 19.937], [0.654, 3.105, 19.942], [1.263, 0.004, 18.102], [3.191, 0.003, 18.085], [3.703, 1.567, 17.192], [0.633, 1.587, 17.156], [1.267, 4.628, 20.892], [3.137, 4.603, 20.913], [3.704, 6.202, 19.964], [0.845, -0.0, 19.991], [6.212, 3.1, 18.13], [8.167, 3.101, 18.141], [8.702, 4.65, 17.183], [5.549, 4.634, 17.188], [6.171, 1.584, 20.92], [8.092, 1.693, 20.991], [8.699, 3.106, 19.974], [5.557, 3.135, 19.951], [6.17, 0.002, 18.098], [8.097, 6.202, 17.98], [8.688, 1.551, 17.174], [5.57, 1.57, 17.146], [6.166, 4.619, 20.913], [8.028, 4.504, 20.987], [8.678, 6.193, 19.972], [5.662, 6.172, 19.98]]}, "run_times": ["r²SCAN+rVV10 relaxation of a strained layer in VASP, 2 runs (4 to 32 atoms): 80 to 1,202 s each on 16 vCPUs (AMD EPYC, Intel Xeon).", "r²SCAN and HSE06 levels of a strained layer in VASP, 2 runs (4 to 32 atoms): 66 to 1,218 s each on 16 vCPUs (AMD EPYC, Intel Xeon).", "r²SCAN levels of a strained layer, without and with spin–orbit coupling, in VASP, 2 runs (4 to 32 atoms): 36 to 432 s each on 16 vCPUs (AMD EPYC).", "r²SCAN relaxation of the superlattice in VASP (128 atoms): 2,124 s on 60 vCPUs (Intel Xeon)."]}